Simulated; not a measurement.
{"formula": "C8H12N2O3", "space_group": "P-1", "property": "band gap under pressure", "method": {"name": "r²SCAN+rVV10, from cells of slightly less and more volume with the shape and atoms relaxed, at 0 K", "program": "dft", "known_error": "In our tests of r²SCAN on nine mostly stiff crystals without moments, the gap's dE/d ln V was on average 1.0 eV from the measured one and its dE/dP 7 meV per GPa, though a soft crystal's error per GPa can be many times that."}, "notes": ["Its molecules, chains or layers are only weakly bound to one another, so the modulus, and any slope per GPa, is rough.", "The remaining notes are on the crystal's structure and ground state.", "In a crystal of molecules, the gap in r²SCAN+rVV10 was typically 35 to 45% narrower than by G₀W₀ in our tests."], "caution": "Some of these results are doubtful; see the notes after them.", "structure": {"cell": {"a": 6.789, "b": 7.317, "c": 9.079, "alpha": 97.39, "beta": 93.5, "gamma": 109.06}, "sites": [["C", "2i", 0.1579, 0.2666, 0.0463], ["C", "2i", 0.1972, 0.4411, 0.1414], ["C", "2i", 0.1909, 0.2679, 0.8972], ["C", "2i", 0.2832, 0.8506, 0.3081], ["C", "2i", 0.2723, 0.6164, 0.0858], ["C", "2i", 0.2616, 0.4431, 0.8421], ["C", "2i", 0.3242, 0.0633, 0.3576], ["C", "2i", 0.2928, 0.4536, 0.6827], ["H", "2i", 0.101, 0.1304, 0.0903], ["H", "2i", 0.1633, 0.8192, 0.5703], ["H", "2i", 0.1705, 0.4447, 0.2574], ["H", "2i", 0.1633, 0.1344, 0.8193], ["H", "2i", 0.1726, 0.087, 0.3552], ["H", "2i", 0.2142, 0.8311, 0.7416], ["H", "2i", 0.1992, 0.5312, 0.6336], ["H", "2i", 0.2449, 0.3053, 0.6214], ["H", "2i", 0.3965, 0.1038, 0.4728], ["H", "2i", 0.3797, 0.91, 0.1017], ["H", "2i", 0.4226, 0.1539, 0.2861], ["H", "2i", 0.4567, 0.5304, 0.6697], ["O", "2i", 0.1352, 0.8735, 0.6675], ["O", "2i", 0.2151, 0.7263, 0.3885], ["O", "2i", 0.3705, 0.7833, 0.8888], ["N", "2i", 0.3029, 0.615, 0.9373], ["N", "2i", 0.3213, 0.8022, 0.1642]], "relaxed_in": "r²SCAN+rVV10", "starting_structure": "a measured one from the Crystallography Open Database"}, "values": {"gap_slope_with_pressure_meV_per_GPa": -87.9, "gap_slope_with_log_volume_eV": 1.14, "least_direct_gap_slope_with_log_volume_eV": 0.65, "hydrostatic_bulk_modulus_GPa": 13.0}, "ground_state": {"method": "r²SCAN+rVV10", "program": "dft", "energy_above_hull_meV_per_atom": 200, "band_gap_eV": 3.26, "magnetic_order": "none"}, "notes_on_the_results": {"notes": ["With 2% less and more volume (steps of 0.02 in ln V), and the shape and atoms relaxed, the pressure changes by +0.28 and −0.24 GPa, which is a bulk modulus of 13.0 GPa. Each 1% of volume changes a by 0.51%, b by 0.62% and c by 0.00%, and the angles too.", "The r²SCAN+rVV10 gap changes by −22 meV when squeezed and by +24 meV when stretched, so dE/d ln V is 1.14 eV and dE/dP is −87.9 meV per GPa.", "The least direct gap changes by −12 meV when squeezed and by +14 meV when stretched, so its dE/d ln V is 0.65 eV and its dE/dP is −50.5 meV per GPa.", "A slope of under 1 eV in the volume is within the method's error, so even its sign is unsure.", "The remaining notes are on the crystal's structure and ground state.", "Its volume ends 9% smaller and its cell's b ends 7% shorter than in the measured structure from which it began. The calculation leaves out thermal and zero-point expansion."]}, "run_times": {"this_property": ["r²SCAN+rVV10 relaxation in a fixed cell, 11 runs (50 atoms, 100 k-points): from 36 s (1 step) to 2.0 min (8 steps) on 16 vCPUs, summing to 13 min.", "r²SCAN+rVV10 single point with band energies, 3 runs (50 atoms): from 13 s (30 k-points, bands at 51 k-points) to 24 s (30 k-points, bands at 79 k-points) on 16 vCPUs (Intel Xeon), summing to 55 s.", "Together these used 3.6 vCPU-hours."]}}